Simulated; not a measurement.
{"formula": "Cs2Cd2AsP", "space_group": "P4mm", "property": "refractive index and optical absorption", "method": {"name": "r²SCAN+rVV10 by independent particles, moved to HSE06's gap, without excitons, local fields, phonons or spin–orbit coupling", "program": "dft", "known_error": "In our tests on 54 crystals with direct gaps over 1.2 eV, it missed the refractive index measured below the gap by 3% on average, while Abbe numbers were about a quarter too high, and absorption near the edge was often only half the measured."}, "caution": "Some of these results are doubtful; see the notes after them.", "values": {"refractive_index_at_long_wavelengths": 2.87, "electronic_permittivity": 8.21, "refractive_index_at_589_nm": 3.3, "refractive_index_at_589_nm_by_polarisation": {"across c": 3.4, "along c": 3.12}, "birefringence_at_long_wavelengths": 0.229, "birefringence_at_589_nm": 0.281, "abbe_number": null, "onset_of_direct_absorption_at_1_per_μm_eV": 1.56, "onset_above_band_gap_eV": 0.63, "onset_of_direct_absorption_at_10_per_μm_eV": 2.6, "direct_absorption_at_589_nm_per_μm": 6.5, "efficiency_of_an_ideal_solar_cell_0.5_μm_thick_by_direct_absorption_percent": 16.8}, "structure": {"cell": {"a": 4.581, "c": 8.558}, "sites": [["Cs", "1a", 0, 0, 0], ["Cs", "1b", 0.5, 0.5, 0.2891], ["Cd", "2c", 0.5, 0, 0.6503], ["As", "1a", 0, 0, 0.4641], ["P", "1b", 0.5, 0.5, 0.8257]], "relaxed_in": "r²SCAN+rVV10", "starting_structure": "a calculated one from the Open Quantum Materials Database"}, "ground_state": {"method": "r²SCAN+rVV10", "program": "dft", "energy_above_hull_meV_per_atom": 2, "magnetic_order": "none"}, "notes_on_the_results": {"notes": ["Every transition is moved up by 0.38 eV, which makes the least direct gap 1.00 eV, as in HSE06. The band gap in HSE06 is 0.93 eV, and without phonons nothing is absorbed between the two.", "The transition across r²SCAN+rVV10's least direct gap, at Γ, is forbidden or nearly so: its Kane energy 2|p|²/m is under 0.01 eV. The first transition at that point whose mean Kane energy is 1 eV or more lies 0.53 eV higher.", "Direct absorption that is under 1 per μm, but can still matter in a thick piece, begins at the least direct gap of 1.00 eV.", "Some polarisation reaches 1 per μm at 1.55 eV, and at 2.30 eV all of them do, a spread of 0.75 eV. By axis, it is first reached at 1.55 eV across c and 2.30 eV along c.", "Up to 8 eV, the mean ε₂, smoothed by 0.1 eV, has a peak of 14 at 3.8 eV.", "Light of 589 nm lies above the direct gap, so the index there is the real part of a complex one, which we haven't tested and which can change fast with the wavelength. The mean index rises by 0.3002 from 656 to 486 nm, for an Abbe number of 7.7, which doesn't count, since the crystal absorbs at or near those wavelengths.", "Sunlight (AM1.5G) offers 51.9 mA/cm² above the band gap of 0.93 eV, of which a film 500 nm thick on a mirror, with no reflection at its front, absorbs 29.2 by direct transitions. With only the radiative loss of a perfect absorber with that gap, a film's efficiency would be 16.8%.", "Spin–orbit coupling, which is left out, narrows the band gap by 0.06 eV, and may move the onsets by as much.", "The onsets share the error of HSE06's gap. In our tests on 27 semiconductors to which it gave under 1 eV, HSE06 missed the measured gap by 0.2 eV on average.", "The remaining notes are on the crystal's structure and ground state.", "The crystal's strongest bonds, judged by their lengths, formed layers before its relaxation, and now form a three-dimensional network.", "At its size, the gap in r²SCAN+rVV10 is typically 20 to 40% too narrow, by our tests, and can be under half the real one."]}, "run_times": {"this_property": ["HSE06 single point with band energies (6 atoms, 108 k-points, bands at 1 k-point): 17 s on 16 vCPUs (AMD EPYC).", "r²SCAN+rVV10 single point with independent-particle optics (6 atoms, 192 k-points, 48-point k-mesh for the optics, 72 bands, k·p interpolation between the k-points): 34 s on 4 vCPUs (AMD EPYC).", "r²SCAN+rVV10 single point with independent-particle optics (6 atoms, 192 k-points, 1 k-point for the optics, 11 empty bands): 17 s on 4 vCPUs (AMD EPYC).", "Together these used 7.9 vCPU-minutes."]}}